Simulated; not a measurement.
{"formula": "Zn2TiO4", "space_group": "P4_322", "property": "dielectric response", "method": {"name": "r²SCAN perturbation theory, at 0 K", "program": "dft", "known_error": "In our tests against measurements, in r²SCAN, electronic permittivities under 5, in transition metals' compounds, were typically 10% off (4 crystals), and static ones from 20 to 40 were 16% off (20, mostly measured at room temperature)."}, "notes": ["The indices and the reflectance, at normal incidence, hold well below the gap and above the vibrations, and the polarisability is by Clausius and Mossotti's relation. A single permittivity is a mean over directions, and the single index and the reflectance follow from the mean electronic permittivity. The principal indices are listed lowest first, and the birefringence is their spread.", "Tensors have x along a and y in the plane of a and b, and a Born tensor is that of the atom at its site's listed position, with a row for each direction of the field. An element's sites are numbered in the structure's order.", "The listed frequencies are harmonic, at Γ and transverse, with each degenerate set given once. Stability away from Γ wasn't calculated.", "The static permittivity is for a cell that keeps its shape, so it leaves out any part from a piezoelectric strain.", "The remaining notes are on the crystal's structure and ground state.", "The gap in r²SCAN is typically 20 to 30% too narrow, by our tests."], "structure": {"cell": {"a": 6, "c": 8.38}, "sites": [["Zn", "4a", 0, 0.2432, 0], ["Zn", "4c", 0.2533, 0.2533, 0.625], ["Ti", "4b", 0.5, 0.2377, 0], ["O", "8d", 0.0244, 0.2647, 0.2502], ["O", "8d", 0.2651, 0.4845, 0.0168]], "relaxed_in": "r²SCAN", "starting_structure": "a measured one from the Crystallography Open Database"}, "values": {"static_permittivity": 22.5, "electronic_permittivity": 4.86, "ionic_permittivity": 17.6, "refractive_index": 2.21, "principal_refractive_indices": [2.202, 2.202, 2.211], "birefringence": 0.009, "reflectance_below_the_gap": 0.141, "electronic_polarisability_Å3_per_formula_unit": 10.1, "static_permittivity_tensor": [[20.0, 0, 0], [0, 20.0, 0], [0, 0, 27.5]], "electronic_permittivity_tensor": [[4.85, 0, 0], [0, 4.85, 0], [0, 0, 4.89]], "born_charges_e": [{"site": "Zn1", "mean": 2.25, "tensor": [[2.84, 0, 0.58], [0, 1.7, 0], [0.44, 0, 2.2]]}, {"site": "Zn2", "mean": 2.46, "tensor": [[2.47, -0.12, -0.25], [-0.12, 2.47, 0.25], [0.1, -0.1, 2.45]]}, {"site": "Ti", "mean": 5.17, "tensor": [[5.36, 0, -0.92], [0, 4.85, 0], [-1.17, 0, 5.3]]}, {"site": "O1", "mean": -2.41, "tensor": [[-2.82, -0.76, 0.22], [-0.74, -2.58, 0], [0.23, -0.14, -1.82]]}, {"site": "O2", "mean": -2.53, "tensor": [[-2.13, 0.46, 0.23], [0.52, -2.3, -0.08], [0.28, -0.07, -3.16]]}], "infrared_active_frequencies_cm-1": [87, 91, 126, 129, 150, 151, 154, 169, 200, 212, 237, 243, 272, 276, 299, 301, 332, 353, 361, 368, 411, 413, 428, 465, 504, 519, 548, 556, 577, 640, 689], "permittivity_that_each_adds": [0.08, 0.2, 1.58, 0.09, 0.41, 0.41, 0.19, 0.01, 0.4, 0.75, 1.81, 0.13, 3.58, 3.09, 0.21, 0.58, 0.16, 0.62, 0.08, 1.25, 0.0, 0.25, 0.02, 0.23, 0.52, 0.38, 0.48, 0.05, 0.01, 0.02, 0.02], "other_optical_frequencies_cm-1": [88, 93, 113, 114, 133, 162, 164, 169, 243, 270, 283, 287, 298, 300, 304, 360, 365, 369, 448, 458, 465, 472, 493, 509, 511, 543, 596, 652, 655, 711], "highest_polar_longitudinal_frequency_cm-1": 720}, "measured": ["Measured on Zn2TiO4 (alloy, Fd-3m): highest zone-centre phonon 721 cm⁻¹ (295 K, polarized Raman).", "Measured on Zn2TiO4 (Fd-3m): refractive index 2.17 (at 589 nm).", "Measured on TiZn2O4 (alloy, Fd-3m): static permittivity 20 (dielectric resonator)."], "ground_state": {"method": "r²SCAN", "program": "dft", "energy_above_hull_meV_per_atom": 12, "magnetic_order": "none"}, "notes_on_the_results": {"notes": ["Of the 17.6 that the ions add to the mean permittivity, 3.58 comes from the vibration at 272 cm⁻¹ (kinetic energy 40% O, 35% Zn and 25% Ti), 3.09 from that at 276 cm⁻¹ (61% O and 36% Zn) and 1.81 from that at 237 cm⁻¹ (56% O, 27% Zn and 17% Ti). The lowest vibration that adds 0.1 or more is at 91 cm⁻¹ (64% Zn and 27% Ti), and adds 0.20. The polar vibrations' mean frequency, weighted by what each adds and taken over inverse squares, is 222 cm⁻¹.", "The lowest optical vibration's kinetic energy is 69% Zn and 26% Ti, and the highest one's 98% O."]}, "run_times": {"this_property": ["r²SCAN DFPT Γ-point phonons, permittivity and Born charges with their ground state (28 atoms, 64 k-points, 64-point k-mesh for the field's response in a reduced basis): 9.4 min on 16 vCPUs (AMD EPYC)."]}}